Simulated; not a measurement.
{"series": "Ions by the loss of Me from MMe2(AsH3), in the gas", "what_changes": "the central atom, M", "about": "These values are gathered from the members' own records, and the series may have further members that aren't given here. A pair of members is compared in the methods that have both. The methods disagree on it if two put it in opposite orders, each by more than any stated margin, and it's otherwise too close to tell if one is within that margin. Signs are counted likewise. A percentage is null where the mean size is within the margin. Agreement between methods doesn't show that they're right.", "quantities": [{"quantity": "the threshold at 0 K of dissociative attachment, with the electron on what is lost, in eV"}, {"quantity": "the threshold at 0 K of dissociative ionisation, in eV", "methods_and_checks": ["A threshold is the least energy that an electron has to bring for the parts at rest, with no barrier or resonance calculated, and a negative one means that the step gives out energy. Single points in PySCF, in a triple-zeta basis with diffuse functions (quadruple zeta for CCSD(T)), on ωB97X-D3(BJ) structures, with a shared spin–orbit shift and, unless the value is vertical, zero-point energy. A member may never have been made. Each ion has the lowest form that any start reached. Other isomers weren't searched for, and may lie lower. The check that follows covers only the members that are marked as within it. On 16 measured thresholds of dissociative ionisation (of halomethanes, three hydrides and three carbonyls), ωB97M-V is off by a mean of 0.25 eV (2.1%), which passes the limit of 3% that was set beforehand, as do its trends."], "members": [{"member": "e⁻ + BMe2(AsH3) → BMe(AsH3)⁺ + CH3 + 2 e⁻", "ωB97M-V": 10.11, "PBE0-D3(BJ)": 10.13, "r²SCAN-D4": 9.98, "B2GP-PLYP-D3(BJ)": 9.97, "CCSD(T)": 10.1}, {"member": "e⁻ + AlMe2(AsH3) → AlMe(AsH3)⁺ + CH3 + 2 e⁻", "ωB97M-V": 8.77, "PBE0-D3(BJ)": 8.8, "r²SCAN-D4": 8.74, "B2GP-PLYP-D3(BJ)": 8.69, "CCSD(T)": 8.86}, {"member": "e⁻ + GaMe2(AsH3) → GaMe(AsH3)⁺ + CH3 + 2 e⁻", "ωB97M-V": 8.54, "PBE0-D3(BJ)": 8.49, "r²SCAN-D4": 8.46, "B2GP-PLYP-D3(BJ)": 8.46, "CCSD(T)": 8.61}, {"member": "e⁻ + InMe2(AsH3) → InMe(AsH3)⁺ + CH3 + 2 e⁻", "ωB97M-V": 8.1, "PBE0-D3(BJ)": 7.95, "r²SCAN-D4": 7.88, "B2GP-PLYP-D3(BJ)": 7.91, "CCSD(T)": 8.08}], "agreement": {"margin": 0.05, "all methods": {"on_each_member's_sign": {"agree": 4, "disagree": 0}, "on_each_pair's_order": {"agree": 6, "disagree": 0}}, "PBE0-D3(BJ) against ωB97M-V": {"on_each_member's_sign": {"agree": 4, "disagree": 0}, "on_each_pair's_order": {"agree": 6, "disagree": 0}, "mean_difference": -0.0375, "mean_absolute_difference_as_percent_of_the_mean_size": 0.7, "mean_absolute_difference_in_changes_between_members_as_percent_of_their_mean_size": 9.7}, "r²SCAN-D4 against ωB97M-V": {"on_each_member's_sign": {"agree": 4, "disagree": 0}, "on_each_pair's_order": {"agree": 6, "disagree": 0}, "mean_difference": -0.115, "mean_absolute_difference_in_changes_between_members_as_percent_of_their_mean_size": 9.9}, "B2GP-PLYP-D3(BJ) against ωB97M-V": {"on_each_member's_sign": {"agree": 4, "disagree": 0}, "on_each_pair's_order": {"agree": 6, "disagree": 0}, "mean_difference": -0.122, "mean_absolute_difference_as_percent_of_the_mean_size": 1.4, "mean_absolute_difference_in_changes_between_members_as_percent_of_their_mean_size": 6.2}, "CCSD(T) against ωB97M-V": {"on_each_member's_sign": {"agree": 4, "disagree": 0}, "on_each_pair's_order": {"agree": 6, "disagree": 0}, "mean_difference": 0.0325, "mean_absolute_difference_as_percent_of_the_mean_size": 0.5, "mean_absolute_difference_in_changes_between_members_as_percent_of_their_mean_size": 6.5}}}, {"quantity": "the threshold at 0 K of dissociative attachment, with the electron on what remains, in eV"}]}